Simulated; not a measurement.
{"formula": "ZrFe6Ge4", "space_group": "R-3m", "property": "surface energy and work function", "of": {"face": "(0 1 -1 2)", "termination": "Ge, with 2 Fe at 0.18 Å beneath it as cut"}, "method": {"name": "r²SCAN on a slab", "program": "dft", "known_error": "In our r²SCAN tests on four faces of Fe and Ni, work functions were 0.25 to 1.0 eV too low, and Fe's mean surface energy matched measurement; other magnets' are untested."}, "notes": ["The slab was started in the crystal's magnetic order, and no other was tried at the face.", "The surface stress is rough: in our test on one face of a metal, it went from 0.8 to 1.9 N/m with the mesh and the thickness.", "The moments are sizes, for each element's outermost atoms, however deep those lie. Each is within a sphere whose radius is about 0.4 of its atom's shortest bond, so a change in that bond at the face changes the value by that alone.", "The cut breaks 26.9 Fe–Ge (2.49 to 2.61 Å), 10.8 Fe–Fe (2.60 Å), 10.8 Zr–Fe (3.28 Å) and 5.4 Zr–Ge (2.94 Å) bonds per nm², for the two new faces together.", "The slab is bare and stoichiometric. A learned potential (PET-OMat) chose its cut and starting positions, from which r²SCAN relaxed it. A reconstruction may have been missed, and no other thickness was tried.", "The remaining notes are on the crystal's structure and ground state.", "r²SCAN puts the magnetic metals Cr, Fe and Co too low in energy beside many of their compounds, so one that has been made can seem unstable, most of all where that element is among its competing phases.", "r²SCAN can give a metal moments that are too large, or that the real one lacks, and can choose the wrong order."], "values": {"surface_energy_J_per_m2": 1.4, "work_function_eV": 4.65, "tensile_surface_stress_averaged_over_directions_N_per_m": 2.1, "outer_atoms_move_out_from_slab_middle_A": {"Ge": -0.02}, "moment_within_spheres_of_topmost_atoms_μB": {"Fe": 2.92}, "their_moment_within_spheres_in_the_crystal_μB": {"Fe": 2.72}}, "structure": {"cell": {"a": 5.095, "c": 20.052}, "sites": [["Zr", "3a", 0, 0, 0], ["Fe", "18h", 0.1632, 0.8368, 0.4366], ["Ge", "6c", 0, 0, 0.131], ["Ge", "6c", 0, 0, 0.3329]], "relaxed_in": "r²SCAN", "starting_structure": "a calculated one from the Materials Cloud three-dimensional crystals database, as copied in the data set Massive Atomic Diversity", "slab": {"atoms": 66, "thickness_A": 12.1, "surface_cell": {"a": 5.09, "b": 14.61, "gamma": 90.0}}}, "ground_state": {"method": "r²SCAN", "program": "dft", "energy_above_hull_meV_per_atom": 4, "magnetic_order": "antiferromagnetic"}, "run_times": {"this_property": ["The learned potential PET-OMat, first guess at the structure, which DFT may not use (22 atoms): 9 s on 4 vCPUs (AMD EPYC).", "The learned potential PET-OMat, screening and relaxations of candidate slabs, 3 runs (at most 96 atoms): from 51 s (1 face) to 2.1 min (7 faces) on 16 vCPUs (AMD EPYC), summing to 3.9 min.", "r²SCAN relaxation in a fixed cell, 4 runs (spin-polarised, cell with vacuum): from 25 s (22 atoms, 64 k-points, 4 steps) to 5.7 min (66 atoms, 24 k-points, 6 steps) on 16 vCPUs (AMD EPYC), summing to 13 min.", "r²SCAN single point, 7 runs (spin-polarised): from 29 s (22 atoms, 121 k-points, cell with vacuum) to 3.6 min (66 atoms, 44 k-points, cell with vacuum) on 16 vCPUs (AMD EPYC), summing to 19 min.", "Together these used 9.6 vCPU-hours.", "These runs were for 4 cuts of its faces together."]}}